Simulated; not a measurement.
{"formula": "NaSrP", "space_group": "P-62m", "property": "large polarons", "method": {"name": "r²SCAN+rVV10, by Fröhlich's model and Feynman's solution of it, from the band masses, the Born charges and the vibrations at Γ, with the response to a field in r²SCAN", "program": "dft", "known_error": "In our tests on six simple semiconductors and halides, the electrons' coupling lay within 20% of the value that follows from measurements in five (listed by Devreese, arXiv:cond-mat/0004497) and was half of it in CuCl (whose measured phonon we took from memory), and holes, edges of d or f bands and compounds of Pb, Bi or Po weren't tested."}, "notes": ["Masses are in electron masses, at the polar phonons' energy from each band edge, and α is the Fröhlich coupling. The model leaves out short-range forces, which can trap a carrier whatever its α.", "The remaining notes are on the crystal's structure and ground state.", "The gap in r²SCAN+rVV10 is typically 20 to 30% too narrow, by our tests."], "structure": {"cell": {"a": 7.631, "c": 4.47}, "sites": [["Na", "3f", 0.2417, 0, 0], ["Sr", "3g", 0.5848, 0, 0.5], ["P", "1b", 0, 0, 0.5], ["P", "2c", "1/3", "2/3", 0]], "relaxed_in": "r²SCAN+rVV10", "starting_structure": "a calculated one from the Materials Project"}, "values": {"electron_frohlich_coupling": 1.05, "electron_polaron_binding_meV": 35, "electron_polaron_mass_m_e": 0.39, "hole_frohlich_coupling": 1.29, "hole_polaron_binding_meV": 43, "hole_polaron_mass_m_e": 0.59, "mean_longitudinal_polar_phonon_meV": 33}, "ground_state": {"method": "r²SCAN+rVV10", "program": "dft", "energy_above_hull_meV_per_atom": 0, "magnetic_order": "none"}, "notes_on_the_results": {"notes": ["ε∞ is 6.70 and ε₀ is 15.3, and 1/ε∞ − 1/ε₀, as a mean over directions, is 0.0839. The longitudinal polar modes that screen most lie between 28 and 36 meV.", "Electrons, at Γ: the conductivity mass is 0.31, and α uses ⟨√m⟩² = 0.38. Summed over the polar modes, α is 1.05, and with a mean phonon of 33 meV the length √(ħ/2mω) is 17.6 Å. The polaron is bound by 34.7 meV, and its mass is 0.39. With the band's anisotropy, the coupling is taken to add to the polaron's mass as α = 1.30 would in a round band. By direction and band, the masses run from about 0.15 to 0.72 or more, so one mass stands for them only roughly.", "Holes, at Γ: the conductivity mass is 0.41, and α uses ⟨√m⟩² = 0.57. Summed over the polar modes, α is 1.29, and with a mean phonon of 33 meV the length √(ħ/2mω) is 14.4 Å. The polaron is bound by 42.7 meV, and its mass is 0.59. With the band's anisotropy, the coupling is taken to add to the polaron's mass as α = 1.89 would in a round band. By direction and band, the masses run from about 0.15 to 1.4 or more, so one mass stands for them only roughly."]}, "run_times": {"this_property": ["r²SCAN+rVV10 finite-difference Γ-point phonons with their ground state (9 atoms, 96 k-points): 44 s on 16 vCPUs (AMD EPYC).", "r²SCAN DFPT permittivity and Born charges with their ground state (9 atoms, 96 k-points, 225-point k-mesh for the density and further k-points of its own for the field's response): 23 s on 16 vCPUs (AMD EPYC).", "r²SCAN+rVV10 single point with band energies (9 atoms, 45 k-points, bands at 42 k-points): 15 s on 4 vCPUs (AMD EPYC).", "Together these used 19 vCPU-minutes."]}}